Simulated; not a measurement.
{"what": "Modifying a surface, as before an etch: H replaced by F, on Si(110), with one H on each top Si atom", "coverage": "1 exchange in the cell, which is 0.8 per nm², or 1/6 for each (1×1) cell of the unreconstructed face", "series": "The coverage changes, through 1, 3, 6, 9 and 12 in the cell.", "method": "Plane-wave PAW DFT in our DFT code, with a smooth cutoff centred on 570 eV, a Γ-centred 3×3 mesh, a dipole correction, and Gaussian smearing of 0.02 eV, extrapolated to zero. Slabs and gases were relaxed in r²SCAN+rVV10. RPBE, rev-vdW-DF2 and HSE06 are single points on the r²SCAN+rVV10 structures and lattice, and of those only rev-vdW-DF2 has dispersion. The cell keeps the untreated lattice, so a modified layer can be strained. Energies have no zero-point, thermal or spin–orbit terms, and none is a barrier. Each slab's energy had a search for lower electronic states, spin-polarised ones included (a lighter one in HSE06). Each gas is the lowest of a few shapes, in each functional's own lowest spin, which needn't be the measured ground state.", "starting_surface": "H₂₄Si₆₀, over 125.4 Å². The slab was cut from the bulk crystal, with 5 atomic layers and an H-capped back. The lowest layer and its H are held.", "search": "Basin hopping with short anneals, on the learned potentials PET-MAD-XS and PET-MAD-S (1.6), which have no spin, tried 4,662 structures, with the added atoms on the surface, in its bonds and beneath it. The lowest structures on like materials and with other added elements were also tried here, first on a learned potential. The surface's own atoms could move, but none was added or lost beyond the exchange, which fixes only the net composition. A structure didn't count if a molecule had come off (but for a hydride that hydrogen bonds hold), if two like added atoms had bonded, if one lay among the held atoms, or if it stood over 6 Å above the starting top. DFT calculated 2 of them and relaxed 2, with PET-MAD-S choosing the optimiser's steps. The lowest in this cell needn't be the real surface's form, nor one that it can reach.", "known_errors": "This kind's check against measurements passed for structures, and missed for energies and levels. In r²SCAN+rVV10, 25 bond lengths of adatoms on metals, Si and Ge were off by a mean 1.3% (0.03 Å), and the commonest site was right in all 30 layers, though for I on Ni(100) the lowest structure was a rebuilt one, and not the measured overlayer. It overbound H, O, Cl and I on metals by a mean 12% of the bond to the free atom (0.41 eV in 14 cases, against a mark of 8%), and by 28% in the four with a halogen. On those 14, rev-vdW-DF2 erred by 12% and RPBE by 5%. They take the lowest calculated coverage, which can be below the measured one. In r²SCAN+rVV10, eight changes of a work function, ionisation energy or electron affinity were off by a mean 38% (0.51 eV, against a mark of 25%), and 11 of 12 measured signs were right. The largest error was 87% (2.6 eV), for O on diamond, where the search found a rebuilt layer that the real surface needn't have. No binding energy was checked on a semiconductor. Against nine measured enthalpies of reactions among main-group gases, the bare electronic energies were off by a mean 2% (0.16 eV) in r²SCAN+rVV10, 8% in RPBE, 5% in rev-vdW-DF2 and 2% in HSE06. Against four of tungsten's fluorides, which also lack spin–orbit coupling, r²SCAN+rVV10 overbound by a mean 7% (0.9 eV). Removal energies haven't been checked against measurements, and aren't etch rates. They can jump by several eV between coverages, with how well the hole heals. Of about 1,600 whose remaining atoms another calculation also reached, a fifth were over 10% lower with the rest in its lowest known form. RPBE's removal energies can be far below the others'. In one test each on Si, TiN and HfO₂, relaxing the slabs in RPBE at its own volume raised them by 1, 5 and 19% (up to 0.65 eV), which closed under a fifth of that difference. A second search, twice as hard and from another seed, ended over 0.05 eV a cell above or below the first in 3 of 78 plain overlayers, and in 33 of 76 rebuilt layers. Those 33 differed by a median 3% of the mean reaction energy (0.04 eV), and four by over 10%. On the same structures and one k-point, VASP differed from our DFT code by a mean 0.7% in both 173 reaction energies (0.01 eV) and 100 removal energies (0.03 eV).", "lowest_structure_in_r²SCAN+rVV10": "The added atoms lie on the surface, and break none of its back bonds.", "reaction_energies_eV (negative is downhill)": [{"reaction": "H(surface) + HF(g) → F(surface) + H₂(g)", "mean_from_the_starting_surface": {"r²SCAN+rVV10": -1.03, "RPBE": -0.84, "rev-vdW-DF2": -0.99, "HSE06": -0.82}, "methods_on_its_sign": "they agree"}, {"reaction": "H(surface) + 1/2 F₂(g) → F(surface) + 1/2 H₂(g)", "mean_from_the_starting_surface": {"r²SCAN+rVV10": -3.84, "RPBE": -3.54, "rev-vdW-DF2": -3.7, "HSE06": -3.73}, "methods_on_its_sign": "they agree"}], "taking_off_an_atom": {"about": "The energy to take one atom of the surface into the gas, alone or with ligands from within 5 Å. PET-MAD-S ranked up to 12 unlike atoms that have enough within that reach, mostly with only their own and the nearest others, and DFT relaxed what the easiest of those left behind. That had no further search, so each value is an upper bound on its reaction's energy in this cell. A lone atom was taken from a modified site. Bonds and moves are net changes, since a like atom can drop into the hole. Only these products were tried.", "from_this_surface": [{"leaves_as": "SiF(g)", "its_unpaired_electrons_in_r²SCAN+rVV10": 1, "energy_eV": {"r²SCAN+rVV10": 5.61, "RPBE": 4.68, "rev-vdW-DF2": 5.21, "HSE06": 5.35}, "methods_on_the_sign": "they agree", "bonds_cut": {"Si–Si": 3}, "net_bonds_gained_by_the_rest": {"Si–Si": 1}, "its_ligands": "It had 1 of its 1 ligand already.", "atoms_tried": 5, "largest_move_of_the_rest_Å": 1.73}], "from_the_starting_surface": [{"leaves_as": "SiH(g)", "its_unpaired_electrons_in_r²SCAN+rVV10": 1, "energy_eV": {"r²SCAN+rVV10": 6.34, "RPBE": 5.36, "rev-vdW-DF2": 5.85, "HSE06": 6.21}, "methods_on_the_sign": "they agree", "bonds_cut": {"Si–Si": 3}, "net_bonds_gained_by_the_rest": {"Si–Si": 2}, "its_ligands": "It had 1 of its 1 ligand already.", "atoms_tried": 2, "largest_move_of_the_rest_Å": 1.29, "doubts": ["Some of these results are doubtful; see the notes after them."], "notes_on_the_results": {"doubts": ["It has little or no gap in r²SCAN+rVV10, and the mesh was chosen for a slab with one."]}}]}, "the_modified_layer": {"about": "All in r²SCAN+rVV10, as means over each group. For the surface's own atoms, two numbers are the values before and after the modification. Bonds are judged by distance. A back bond joins two of the starting surface's atoms, other than H and terminal groups, and counts as broken once it's 25% longer or another atom has gone into it. ICOHP (more negative for a stronger covalent bond, and not a bond energy) and the bond order ICOBI come from our DFT code's own, still provisional projection, and compare only between bonds of the same elements. Bader's charges are left out where their basins are in doubt. Löwdin's depend on the projection, and show only trends.", "added_atoms": [{"atoms": "1 F, bonded to 1 Si", "height_over_those_Å": 1.31, "Bader_charge_e": -0.89, "Löwdin_charge_e": -0.48, "F–Si": {"length_Å": 1.619, "ICOHP_eV": -7.85, "ICOBI": 0.64}}], "lowest_and_highest_added_atom_over_the_starting_top_Å": [0.07, 0.07], "mean_distance_to_the_nearest_like_added_atom_Å": {"F": 10.87}, "the_surface's_atoms": [{"atoms": "1 Si, bonded to 1 F of the added atoms", "rise_Å": -0.02, "Bader_charge_e": [0.67, 0.77], "change_of_Löwdin_charge_e": 0.55, "back_bonds_an_atom": {"before": 3.0, "kept": 3.0}, "kept_back_bonds": {"to": "Si", "length_Å": [2.345, 2.347], "ICOHP_eV": [-5.56, -5.7], "ICOBI": [0.951, 0.915]}}], "broken_back_bonds_in_the_cell": 0}, "levels_eV": {"about": "The edges are the highest filled and lowest empty levels on the mesh, from the vacuum over the top face. The whole slab's are often states of its untreated back, so the upper half's take only levels with a third or more of their weight above about the starting slab's middle, and can jump by 1 eV or more as a level crosses that share. They are a thin slab's, which may be surface states, and aren't the bulk's ionisation energy or electron affinity.", "edges": {"r²SCAN+rVV10": {"before": {"whole_slab": [-4.82, -3.59], "upper_half": [-4.82, -3.59]}, "after": {"whole_slab": [-4.96, -3.73], "upper_half": [-4.96, -3.73]}}, "HSE06": {"before": {"whole_slab": [-5.05, -3.4], "upper_half": [-5.05, -3.4]}, "after": {"whole_slab": [-5.2, -3.55], "upper_half": [-5.2, -3.55]}}}, "rise_of_the_vacuum_level_over_the_held_atoms'_potential": {"r²SCAN+rVV10": 0.14, "RPBE": 0.14, "rev-vdW-DF2": 0.14, "HSE06": 0.15}}, "other_structures": {"others_that_r²SCAN+rVV10_relaxed_to_within_0.01_to_0.2_eV_a_cell": 0, "some_with_other_sites_or_bonds (which needn't be the next lowest)": [{"r²SCAN+rVV10_energy_above_this_one_eV_a_cell": 1.09, "added_atoms": "1 F bonded to 1 Si. Broken bonds of the surface's own: 1. New ones: 1."}]}, "structure": {"about": "Relaxed in r²SCAN+rVV10, in Cartesian Å, and without its 48 deepest atoms.", "cell": [[11.531, 0.0, 0.0], [0.0, 10.872, 0.0], [0.0, 0.0, 30.0]], "added": ["F 3.85 0.94 12.16"], "others": ["H 7.69 0.87 12.09", "H 0.00 0.87 12.09", "H 9.61 8.65 12.09", "H 5.77 3.21 12.09", "H 1.92 3.21 12.09", "H 3.85 6.30 12.09", "H 1.93 8.64 12.09", "H 5.77 8.64 12.09", "H 9.61 3.21 12.09", "H 7.69 6.30 12.09", "H 0.00 6.30 12.09", "Si 1.92 4.08 10.88", "Si 5.77 4.08 10.88", "Si 3.85 5.42 10.88", "Si 0.00 10.87 10.88", "Si 7.69 10.87 10.88", "Si 9.61 9.52 10.88", "Si 1.92 9.52 10.88", "Si 5.77 9.52 10.88", "Si 9.61 4.09 10.88", "Si 0.00 5.43 10.88", "Si 7.69 5.43 10.88", "Si 3.85 10.85 10.85", "Si 3.85 6.79 8.97", "Si 1.92 2.72 8.97", "Si 5.77 2.72 8.97", "Si 9.61 2.72 8.97", "Si 9.61 8.16 8.97", "Si 0.00 1.36 8.97", "Si 7.69 1.36 8.97", "Si 7.69 6.80 8.97", "Si 0.00 6.80 8.97", "Si 1.93 8.15 8.96", "Si 5.77 8.15 8.96", "Si 3.85 1.36 8.95"]}, "run_times": ["r²SCAN+rVV10 relaxation of the starting surface in our DFT code, with other functionals' single points (84 atoms): 344 s on 16 vCPUs (AMD EPYC).", "r²SCAN+rVV10 relaxations of a gas in our DFT code, with other functionals' single points, 5 runs (2 atoms): 29 to 1,851 s each on 8 vCPUs (AMD EPYC).", "relaxations with the treatment undone, on the learned potential PET-MAD-S (1.6): 110 s on 16 vCPUs (AMD EPYC).", "r²SCAN+rVV10 relaxations of the surfaces that products leave behind, in our DFT code, with other functionals' single points, 3 runs (82 atoms): 886 to 1,954 s each on 16 vCPUs (AMD EPYC, Intel Xeon).", "HSE06 single points in our DFT code, from r²SCAN+rVV10's states, 2 runs (84 atoms): 1,144 to 1,522 s each on 32 vCPUs (Intel Xeon).", "a look for atoms to remove, on the learned potential PET-MAD-S (1.6): 26 s on 16 vCPUs (Intel Xeon).", "basin hopping on the learned potentials PET-MAD-XS and PET-MAD-S (1.6), 2 runs (84 atoms): 711 to 724 s each on 16 vCPUs (Intel Xeon).", "r²SCAN+rVV10 relaxations of a coverage's candidates in our DFT code, with other functionals' single points (84 atoms): 1,560 s on 16 vCPUs (AMD EPYC 9755).", "relaxations with a learned potential, and not DFT, 2 runs (84 atoms): 1 s each on one shared H100."]}